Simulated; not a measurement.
{"formula": "Ti10Sn3Sb3", "space_group": "P-62m", "property": "magnetic ground state among collinear orders", "method": {"name": "r²SCAN", "program": "dft", "known_error": "On metals with no moment on V to Ni or in an f shell in our tests, it told rightly whether a magnet has a net moment or is an antiferromagnet in 4 of 7, gave moments to 7 of 18 that have no magnetic order, and made weak magnets' moments several times too large. Its competing phases and elements may have used any of our builds. Put on one zero, their energies agreed within 0.13 meV per atom in nine of ten, but about one magnetic run in fifty ended in another state."}, "notes": ["The moments are spins alone, and a site's is that within a sphere whose radius is about 0.4 of its atom's shortest bond.", "A label such as Ti1 counts that element's sites, in the structure's order.", "The values with spin–orbit coupling rest on a further run, with no atom moved and the spins started along c. All the others leave it out.", "r²SCAN can give a metal moments that are too large, or that the real one lacks, and can choose the wrong order."], "caution": "Some of these results are doubtful; see the notes after them.", "structure": {"cell": {"a": 8.043, "c": 5.4}, "sites": [["Ti", "3f", 0.2577, 0, 0], ["Ti", "3g", 0.7787, 0, 0.5], ["Ti", "4h", "1/3", "2/3", 0.2475], ["Sn", "3f", 0.6169, 0, 0], ["Sb", "3g", 0.3976, 0, 0.5]], "relaxed_in": "r²SCAN", "starting_structure": "a calculated one, made by putting other elements into a structure from the Materials Project or the Crystallography Open Database and relaxing it with the learned potential PET-OMat"}, "values": {"magnetic_order": "ferromagnetic", "kind_of_order_is_decided_in_this_method": true, "net_moment_μB_per_formula_unit": 2.34, "magnetisation_T": 0.09, "site_moments_μB": {"Ti1": 0.2, "Ti2": 0.43}, "spin_polarisation_at_fermi_level_percent": -1, "with_spin_orbit": {"sizes_of_spin_moments_μB": {"Ti": {"from": 0.01, "to": 0.44}}, "net_spin_moment_μB_per_formula_unit": 2.37}, "without_it_on_the_same_k_points": {"sizes_of_spin_moments_μB": {"Ti": {"from": 0.01, "to": 0.44}}, "net_spin_moment_μB_per_formula_unit": 2.36}, "list_of_orders": [{"order": "parallel spins", "energy_meV_per_magnetic_atom": 0}, {"order": "spins opposed in none of the Ti1–Ti2 pairs at 3.33 Å and 2/3 at 4.99 Å", "energy_meV_per_magnetic_atom": 12.5}, {"order": "spins opposed in half of the Ti1–Ti2 pairs at 3.33 Å and half at 4.99 Å", "energy_meV_per_magnetic_atom": 13.1}, {"order": "no moments", "energy_meV_per_magnetic_atom": 39}]}, "ground_state": {"method": "r²SCAN", "program": "dft", "energy_above_hull_meV_per_atom": 18}, "notes_on_the_results": {"notes": ["By their coarse meshes of k-points, the list's energies can be several meV off.", "The polarisation is averaged over about 0.1 eV, and is negative since it favours the minority spin.", "This is the lowest state found from 12 collinear starts. The list's distances and energies, per magnetic atom, are from rougher runs with fewer k-points, on the structure relaxed from parallel spins. With the full k-points, and relaxed only where that promised a gain, the best other state lies 11.5 meV per magnetic atom higher. The atoms that count as magnetic here are 3/10 of the Ti."]}}